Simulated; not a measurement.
{"formula": "Y6Ni2Pt", "space_group": "Immm", "property": "Bader charges", "method": {"name": "r²SCAN, with Bader's analysis of the density", "program": "our DFT code", "known_error": "In our tests on over 100 crystals, our DFT code's and VASP's mean charges of an element differed by 0.01 e in the median, and by about 0.3 e at most, in perchlorates, where our DFT code's match a calculation with all the electrons."}, "notes": ["Sites are numbered by element in the order of the structure's list, and are given only where an element's atoms differ by 0.05 e or more.", "A Bader charge is not an oxidation state: in a salt it's usually smaller, and in an alloy it also counts how the atoms share the space.", "Our own script averages the atoms' charges, and gives any maximum of the density on a bond between two like atoms of a non-metal or metalloid to those atoms.", "Electrons between the atoms, as in an electride, count as an atom's unless the density has a maximum there.", "The values leave out spin–orbit coupling."], "structure": {"cell": {"a": 9.399, "b": 9.577, "c": 9.58}, "sites": [["Y", "8l", 0, 0.315, 0.2508], ["Y", "8m", 0.1898, 0, 0.17], ["Y", "8n", 0.2691, 0.3242, 0], ["Ni", "4g", 0, 0.1599, 0], ["Ni", "4i", 0, 0, 0.3832], ["Pt", "2b", 0, 0.5, 0.5], ["Pt", "2d", 0.5, 0, 0.5]], "relaxed_in": "r²SCAN", "starting_structure": "a calculated one from the Alexandria database"}, "values": {"mean_charges_e": {"Y": 1.13, "Ni": -1.9, "Pt": -2.99}, "charges_of_unlike_sites_e": {"Y1": 0.91, "Y2": 1.25, "Y3": 1.24, "Pt1": -3.1, "Pt2": -2.88}, "mean_basin_volumes_Å3": {"Y": 20.6, "Ni": 25.8, "Pt": 40.6}}, "ground_state": {"method": "r²SCAN", "program": "our DFT code", "energy_above_hull_meV_per_atom": 35, "magnetic_order": "none"}, "run_times": {"this_property": ["Our DFT code, r²SCAN single point with Bader charges (18 atoms, 6×6×6 k-mesh): 39 s on 16 vCPUs (AMD EPYC)."]}}